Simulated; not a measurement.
{"title": "Selective deposition: MoO₂Cl₂ [dichlorodioxomolybdenum] on a layer of the inhibitor SiMe₃(NMe₂) [(dimethylamino)trimethylsilane] on bare β-Mo₂N(001)", "layer": {"each_molecule_binds_by": "SiMe₃(NMe₂) → SiC₅H₁₄N* + ½ H₂", "molecules_in_the_full_cell": 2, "molecules_per_nm2": 1.4, "note": "The layer is taken as given here, whether or not it would form and last at a process's temperature."}, "notation": "A star marks what is bound to the surface, and an inhibitor's group is written as its formula in square brackets.", "series": [{"series": "Selective deposition: MoO₂Cl₂ [dichlorodioxomolybdenum] on a layer of SiMe₃(NMe₂) [(dimethylamino)trimethylsilane] on each surface", "what_changes": "the surface"}, {"series": "Selective deposition: each precursor on a layer of SiMe₃(NMe₂) [(dimethylamino)trimethylsilane] on bare β-Mo₂N(001)", "what_changes": "the precursor"}, {"series": "Selective deposition: MoO₂Cl₂ [dichlorodioxomolybdenum] on a layer of each inhibitor on bare β-Mo₂N(001)", "what_changes": "the inhibitor"}], "method": {"slab": "The slab was cut from the bulk crystal, with 4 atomic layers. The lowest 2 are held at the bulk's places. The best arrangements from annealing with the learned potential PET-MAD-S were at most 0.01 eV lower in DFT. Learned potentials proposed the layer's packing. For this record DFT relaxed all but the 48 held atoms of the slab's 138 (Mo₆₄Si₂C₁₀H₂₈N₃₄), in a periodic cell of 12.01 by 12.01 Å at 90° (1.44 nm²) that is 25 Å high. Those atoms and that height are the full layer's.", "dft": "Plane-wave PAW DFT, with a cutoff of 540 eV (around which the plane waves fade out), a 2×2 mesh of k-points shifted from Γ by 0.5 and 0.5 of a step, Gaussian smearing of 0.2 eV and a dipole correction. Each gas is one molecule in a box, at the same cutoff. Structures were converged on r²SCAN+rVV10's own forces, to 0.05 eV/Å, or at worst 0.1, unless a doubt says otherwise, by our optimiser, in which a learned potential only chooses the next point. Each energy is then a single point with a search for lower electronic states, magnetic ones included. That search keeps the slab's magnetic order. The values in optB88-vdW and rev-vdW-DF2 are such single points on r²SCAN+rVV10's structures, and not those methods' own minima or saddles.", "search": "The structures were proposed by the potential PET-MAD (PET-MAD-S 1.6, learned from r²SCAN without spin), with D3(BJ) added. For binding, the whole precursor was dropped on the layer from up to 32 starts, and the lowest were briefly annealed with the layer. A reaction's own start counts as bound too, unless the potential's way in to it has a hump that would hinder it. A lower start behind such a hump is noted, or listed as a reaction if it binds by over 1.8 eV. Each search's energies count from the lowest, in DFT, of a few forms of the layer alone, among them any lower one that it had itself made. These reactions were searched, unless a note says otherwise: the sort that is fastest on the clean face and up to two others, at the roomiest places that the layer leaves, and the likeliest of a few sorts of attack on the inhibitor. For each, the precursor was lowered into the layer from up to 32 starts, held with its bonds half made, and annealed. The lowest structures were climbed to saddles, or scanned along those bonds. Where the top was low, the precursor was also drawn back out by stages, to look for a higher point on its way in. DFT then converged the best path's top and its products, but didn't follow the path between them. A saddle has a negative curvature in DFT along the reacting bonds, and may have soft unstable motions besides. Where none was reached, the top is a structure that springs held, without the springs' energy, which can lie above or below the true saddle. Where the way in has a top too, the values are for the one whose free energy at 500 K is estimated to be higher, and each rate takes whichever is higher by its own method and temperature. A second learned potential also annealed some of the best structures, and its structure is used where DFT found that clearly lower. A lower pose or path, or another reaction altogether, may exist.", "states": "All of these are r²SCAN+rVV10's, unless a key names another method. An atom's number is its place in the cell, and a bonded neighbour is any atom within about 1.3 times the sum of the covalent radii, which at a saddle can be a mere contact. Energies count from the surface before the step, with any arriving gas far away. Atoms' moments are Hirshfeld's. The dipole is the whole cell's, and is positive where its positive end is on top. The room above a site is the mean distance to the inhibitors' nearest heavy atom from points 1.5, 3 and 4.5 Å above it, each counted up to 6 Å. Positions are those of the precursor and the atoms that hold it, with the vacuum along +z.", "rates": "Rates are by transition-state theory, from each named method's energies on r²SCAN+rVV10's structures, with a value for each temperature. The spread is the range of the methods' logarithms. rev-vdW-DF2 and optB88-vdW are close kin, so their agreement shows little. Gases are ideal, with their translation, rigid rotation, symmetry number and spin. Vibrations from the clean face are r²SCAN+rVV10's harmonic ones for the same sort of state without the inhibitor, so they leave out any entropy that crowding takes. Estimated vibrations come from a rule of ours, which turns a gas's rigid motions into soft vibrations and is fitted to calculated ones, so their prefactors are only typical ones. On 919 calculated states, most of them outside that fit, it misses the free energy's thermal part by 12% on average (about 13-fold in a rate at 280 °C), and by far more with bulky ligands, so it's shifted to match a like calculated state where there is one. Every site is taken to cover 0.2 nm², to match the calculated one, to ignore its neighbours and to trap each molecule that strikes it while it's empty. Desorption follows from that by detailed balance. “At once” marks a constant over kT/h, about 10¹³ s⁻¹, where this theory fails and no spread is given. A reaction's rate is how fast an unreacted site is converted for good, if that were its only reaction. A product can fall back until its by-product leaves, or until a further step uses it up, which is assumed to take a second. Only the time that a site spends unreacted is counted, so a rate can exceed that step's. The rate includes the wait for a molecule, so it can't exceed the collisions, and methods that all reach that limit may still differ on the barrier. Tunnelling, other conformers and a weakly bound molecule's free gliding are left out, so the spread isn't the whole error. These are single steps on an ideal face, and not rates of growth."}, "known_errors": ["This method's transition states missed our check against measurements: r²SCAN+rVV10 put 18 of 19, mostly of small molecules on silicon and metals, lower against the gas than experiments do, and was off by 0.38 eV on average (76% of their mean size, or 3.7 decades in a rate at 250 °C), and rev-vdW-DF2 by 0.30 eV (59%). A second check judged r²SCAN+rVV10's mean errors by pass marks that we fixed beforehand. Its measurements are mostly of small molecules, and its desorptions mostly of weakly bound ones, near 200 K. The 55 free-energy barriers to desorption from metals were 22% off, mostly too high, which passes, but is no better than guessing one value for all (rev-vdW-DF2 was 30% off, mostly too low, and misses). Without Au and Ag r²SCAN+rVV10's error is 32%, which would miss. The 31 on bare oxides and graphite were 18% off, which passes (rev-vdW-DF2 was 29% off, and misses). The 20 prefactors of desorption were 1.5 decades off, mostly too high, which only just passes, but is no better than guessing one value for all. The 16 free-energy barriers to a first reaction on metals were 26% off, mostly too low, which misses (rev-vdW-DF2 was 26% off, mostly too low, and misses). The 14 free-energy barriers to a layer's decomposition on metals were 51% off, mostly too high, which misses, and is no better than guessing one value for all (rev-vdW-DF2 was 50% off, and misses). The worst was four times too high, in a perfect layer that left its fragments no free site, and 3 more layers gave no value. The 10 chances that a precursor reacts at a collision were 4.2 decades off, too high in 8, which misses, and is no better than guessing one value for all (rev-vdW-DF2 was 4.0 decades off, too high in 8, and misses). About half of those references are our estimates from the dose that saturates a face, whereas the calculation is for its best site. The 12 chances that H₂ or CH₄ reacts at a collision with a metal were 1.6 decades off, too high in 12, which passes (rev-vdW-DF2 was 1.0 decades off, too high in 10, and passes). The 43 full layers' densities were 27% off, which misses. On metals the outcome was right for 42 of 43 molecules that react on heating, and 18 of 27 that leave whole, which misses. Another 5 of its slowest cases hadn't ended. No rate was checked for a precursor of Mo, Ru or Hf, on a native oxide, or for any precursor on a layer.", "The layer is one packing in a small periodic cell, on an ideal slab, and a missing molecule repeats in every cell. A real layer has a range of gaps, and boundaries and dirt, and can spread aside to make room. A co-reactant can also change it, as by hydrolysing a silane's remaining ligands. So these numbers don't say whether a real film grows. No barrier in a layer has been checked against a measurement.", "Forty cases on layers were searched again, from another seed and with twice the effort. In r²SCAN+rVV10, 76 bound states moved by 0.06 eV on average (5% of the binding), and three were lower by 0.2 to 0.9 eV. 126 reactions' tops moved by 0.15 eV (13% of their mean distance from the gas's level): 12 were lower by 0.2 to 1.3 eV, and 14 higher by 0.2 to 1.0. So the fastest rate at 250 °C moved over a hundredfold on 17 of 75 faces. Both searches share their potentials and their rules for sites, and can miss the same path.", "Outside the rates, energies are electronic ones, extrapolated to no smearing, with no zero-point, thermal or entropy terms and no spin–orbit coupling. They hold for this slab and coverage, and the slab's size wasn't varied for this case.", "These are calculated steps on ideal slabs, and no forecast of whether or where a film grows, even where the methods agree. A rule that we built on such steps called 22 of 50 published cases of selective deposition rightly (44%), where always saying “no selectivity” gets 25.", "The Mo₂N(001) slab isn't in its lowest form. The values here count from the slab as it was prepared, unless they say otherwise."], "doubts": ["Some of these results are doubtful; see the notes after them."], "on_the_full_layer": {"the_layer_alone": {"room_above_the_roomiest_site_Å": 3.7, "moments_muB": {"cell": 3.53}, "work_function_eV": 2.9, "cell's_moment_by_method_muB": {"r²SCAN+rVV10": 3.5, "rev-vdW-DF2": 0.0, "optB88-vdW": 0.0}, "dipole_e_Å": 0.97}, "binding": {"value": {"quantity": "adsorption energy of the whole precursor, which is negative where it binds", "eV": {"r²SCAN+rVV10": -5.2, "optB88-vdW": -4.63, "rev-vdW-DF2": -4.59}, "agreement": "The slab's 3 methods with dispersion agree on the sign, and span 0.61 eV, or 12% of r²SCAN+rVV10's value."}, "held_by": "bonding of its O to the face's Mo and bonding of its Cl to the face's Mo", "shortest_distances_Å": {"its Cl to the face's Mo": 2.49, "its O to the face's Mo": 2.01}, "height_of_its_Mo_above_the_undisturbed_layer's_highest_heavy_atom_Å": -3.0, "bader_charge_of_the_bound_molecule_e": -1.87, "notes": ["In optB88-vdW the atoms' moments differ much from r²SCAN+rVV10's in the bound precursor and the layer alone.", "In rev-vdW-DF2 the atoms' moments differ much from r²SCAN+rVV10's in the bound precursor and the layer alone."]}, "reactions": [{"sort": "scission of its Mo–Cl bond", "equation": "MoO₂Cl₂ → MoO₂Cl* + Cl*, where the product has changes beyond this equation (1 more Cl parted from the Mo)"}, {"sort": "the reaction of a pose as DFT relaxed it", "equation": "MoO₂Cl₂ → its products* (Mo–Cl parted)", "outcome": "A pose that the learned potential had reached from the gas, with springs keeping the precursor whole, reacted as DFT relaxed it. No barrier before that pose was searched for.", "values": [{"quantity": "reaction energy with all the products on the surface, from the layer and the gas apart", "eV": {"r²SCAN+rVV10": -5.14, "optB88-vdW": -4.73, "rev-vdW-DF2": -4.57}, "agreement": "The slab's 3 methods with dispersion agree on the sign, and span 0.57 eV, or 11% of r²SCAN+rVV10's value."}], "notes": ["In optB88-vdW the atoms' moments differ much from r²SCAN+rVV10's in the products on the surface and the layer alone.", "In rev-vdW-DF2 the atoms' moments differ much from r²SCAN+rVV10's in the products on the surface and the layer alone."], "states": [{"state": "the products on the surface", "energy_eV": -5.14, "height_of_its_Mo_above_the_undisturbed_layer's_highest_heavy_atom_Å": -2.8, "bonded_neighbours_Å": {"Mo139": "O141 1.81, O140 1.82, Cl142 2.30, Mo76 2.52"}, "bader_charges_e": {"Mo139": 1.57}, "moments_muB": {"cell": 3.79, "Mo139": 0.01}, "work_function_eV": 3.6, "dipole_e_Å": 0.4}]}], "not_searched": ["No further reaction was searched, since in the learned potential the precursor reacts freely with the face itself."], "note_on_the_rates": "The bound precursor hardly leaves at these temperatures, so its metal is taken up however slowly it then reacts.", "rates": {"celsius": [250, 400, 550], "gas_pressure_Pa": 10, "log10_collisions_with_a_site_per_second": [4.2, 4.2, 4.1], "the_whole_molecule": {"vibrations": "estimated", "entropy_of_adsorption_J_per_mol_K_at_400_C_and_1_bar": -216, "desorption": {"log10_prefactor_per_second_at_400_C": 19.2, "arrhenius_activation_energy_eV_at_400_C": {"r²SCAN+rVV10": 5.13, "rev-vdW-DF2": 4.52, "optB88-vdW": 4.56}, "log10_rate_constant_per_second": {"r²SCAN+rVV10": [-30.2, -19.2, -12.2], "rev-vdW-DF2": [-24.3, -14.6, -8.5], "optB88-vdW": [-24.8, -14.9, -8.7], "spread": [5.9, 4.6, 3.7]}}, "log10_share_of_sites_taken_if_it_did_not_react": {"r²SCAN+rVV10": [0.0, 0.0, 0.0], "rev-vdW-DF2": [0.0, 0.0, 0.0], "optB88-vdW": [0.0, 0.0, 0.0], "spread": [0.0, 0.0, 0.0]}}, "reactions": [{"equation": "MoO₂Cl₂ → MoO₂Cl* + Cl*, where the product has changes beyond this equation (1 more Cl parted from the Mo)"}, {"equation": "MoO₂Cl₂ → its products* (Mo–Cl parted)", "note": "No barrier was found on the path to its product. By r²SCAN+rVV10 at 250 °C its product mostly falls back, so its rate rests on the assumed further step, and would be higher if that is quicker.", "vibrations": "estimated", "log10_rate_per_site_per_second_if_it_were_the_only_reaction": {"r²SCAN+rVV10": [-0.2, 0.1, 0.2], "rev-vdW-DF2": [0.2, 0.3, 0.4], "optB88-vdW": [1.3, 1.2, 1.1], "spread": [1.5, 1.1, 0.9]}}]}}, "on_the_layer_with_one_molecule_missing": {"doubts": ["Some of these results are doubtful; see the notes after them."], "the_layer_alone": {"room_above_the_roomiest_site_Å": 6.0, "moments_muB": {"cell": -3.11}, "work_function_eV": 3.19, "cell's_moment_by_method_muB": {"r²SCAN+rVV10": 3.1, "rev-vdW-DF2": 0.0, "optB88-vdW": 0.0}, "dipole_e_Å": 0.74}, "binding": {"value": {"quantity": "adsorption energy of the whole precursor, which is negative where it binds", "eV": {"r²SCAN+rVV10": -5.95, "optB88-vdW": -5.35, "rev-vdW-DF2": -5.33}, "agreement": "The slab's 3 methods with dispersion agree on the sign, and span 0.62 eV, or 10% of r²SCAN+rVV10's value."}, "held_by": "bonding of its O to the face's Mo and bonding of its Cl to the face's Mo", "shortest_distances_Å": {"its Cl to the face's Mo": 2.48, "its O to the face's Mo": 1.98}, "height_of_its_Mo_above_the_undisturbed_layer's_highest_heavy_atom_Å": -2.9, "bader_charge_of_the_bound_molecule_e": -1.76, "notes": ["In optB88-vdW the atoms' moments differ much from r²SCAN+rVV10's in the bound precursor and the layer alone.", "In rev-vdW-DF2 the atoms' moments differ much from r²SCAN+rVV10's in the bound precursor and the layer alone."]}, "reactions": [{"sort": "scission of its Mo–Cl bond", "equation": "MoO₂Cl₂ → MoO₂Cl* + Cl*", "outcome": "DFT converged a saddle, which in the learned potential leads from the whole precursor to the products. On the way in between the inhibitors, the potential found no hump that lay above both its own top of the reaction and a level 1.1 eV under the gas.", "doubts": ["Some of these results are doubtful; see the notes after them."], "values": [{"quantity": "energy of the saddle, from the layer and the gas apart", "eV": {"r²SCAN+rVV10": -5.17, "optB88-vdW": -4.65, "rev-vdW-DF2": -4.62}, "agreement": "The slab's 3 methods with dispersion agree on the sign, and span 0.55 eV, or 11% of r²SCAN+rVV10's value."}, {"quantity": "barrier, from the bound precursor to the saddle", "eV": {"r²SCAN+rVV10": 0.79, "optB88-vdW": 0.7, "rev-vdW-DF2": 0.71}, "agreement": "The slab's 3 methods with dispersion span 0.09 eV, or 11% of r²SCAN+rVV10's value."}, {"quantity": "that top less the same reaction's on the clean face, each from its own reactants apart, in its own cell and at its own best site, which needn't be the same one", "eV": {"r²SCAN+rVV10": 0.24, "optB88-vdW": 0.13, "rev-vdW-DF2": 0.14}, "agreement": "The slab's 3 methods with dispersion agree on the sign, and span 0.11 eV, or 46% of r²SCAN+rVV10's value."}, {"quantity": "reaction energy with all the products on the surface, from the layer and the gas apart", "eV": {"r²SCAN+rVV10": -5.2, "optB88-vdW": -4.69, "rev-vdW-DF2": -4.66}, "agreement": "The slab's 3 methods with dispersion agree on the sign, and span 0.54 eV, or 10% of r²SCAN+rVV10's value."}], "notes": ["In optB88-vdW the atoms' moments differ much from r²SCAN+rVV10's in the reaction's top, the products on the surface and the layer alone.", "In rev-vdW-DF2 the atoms' moments differ much from r²SCAN+rVV10's in the reaction's top, the products on the surface and the layer alone."], "states": [{"state": "the reaction's top", "energy_eV": -5.17, "lengths_Å": {"Mo118–Cl121": 3.41, "Mo118–Mo92": 2.83, "Cl121–Mo76": 2.49}, "height_of_its_Mo_above_the_undisturbed_layer's_highest_heavy_atom_Å": -2.9, "bonded_neighbours_Å": {"Mo76": "N88 2.16, N85 2.20, Cl121 2.49, Mo69 2.75, Mo68 2.75, Mo118 3.12", "Mo92": "N63 2.06, N87 2.12, N88 2.22, Cl122 2.51", "Mo118": "O119 1.79, O120 1.84, Cl122 2.43, Mo76 3.12", "Cl121": "Mo76 2.49, Mo93 2.90"}, "bader_charges_e": {"Mo76": 0.81, "Mo92": 1.05, "Mo118": 1.44, "Cl121": -0.67}, "moments_muB": {"cell": -3.83, "Mo76": 0.04, "Mo92": 0.01, "Mo118": -0.02, "Cl121": 0.0}, "work_function_eV": 3.67, "dipole_e_Å": 0.35}, {"state": "the products on the surface", "energy_eV": -5.2, "lengths_Å": {"Mo118–Cl121": 3.88, "Mo118–Mo92": 2.83, "Cl121–Mo76": 2.57}, "height_of_its_Mo_above_the_undisturbed_layer's_highest_heavy_atom_Å": -2.9, "bonded_neighbours_Å": {"Mo76": "N88 2.15, N85 2.21, Cl121 2.57, Mo69 2.75, Mo68 2.77, Mo118 3.19", "Mo92": "N63 2.06, N87 2.11, N88 2.23, Cl122 2.53", "Mo118": "O119 1.79, O120 1.84, Cl122 2.41, Mo76 3.19", "Cl121": "Mo76 2.57, Mo93 2.60"}, "bader_charges_e": {"Mo76": 0.79, "Mo92": 1.04, "Mo118": 1.42, "Cl121": -0.66}, "moments_muB": {"cell": -3.56, "Mo76": 0.03, "Mo92": 0.0, "Mo118": -0.01, "Cl121": 0.0}, "work_function_eV": 3.63, "dipole_e_Å": 0.38}], "positions_Å": {"the reaction's top": "N63 7.52 7.51 10.06; Mo68 6.00 9.01 10.27; Mo69 9.04 12.04 10.27; Mo75 4.50 7.53 12.08; Mo76 7.56 10.49 12.00; N85 6.05 12.08 12.25; N87 5.99 5.87 12.32; N88 9.04 8.93 12.08; Mo89 4.66 10.47 12.17; Mo92 7.37 7.47 12.12; Mo93 10.45 10.56 12.07; Mo118 5.84 8.87 14.03; O119 4.58 7.60 14.10; O120 4.83 10.40 14.18; Cl121 8.56 10.92 14.23; Cl122 7.76 7.49 14.60"}, "notes_on_the_results": {"doubts": ["The program warned of the electronic state or energy of the reaction's top (changed order, unconfirmed state).", "The relaxation of the products on the surface stopped short, with a largest force of 0.13 eV/Å, so its energy is too high.", "The program warned of the electronic state or energy of the products on the surface (unconfirmed state)."]}}], "not_searched": ["No further reaction was searched, since in the learned potential the precursor reacts freely with the face itself."], "note_on_the_rates": "The bound precursor hardly leaves at these temperatures, so its metal is taken up however slowly it then reacts.", "rates": {"celsius": [250, 400, 550], "gas_pressure_Pa": 10, "log10_collisions_with_a_site_per_second": [4.2, 4.2, 4.1], "the_whole_molecule": {"vibrations": "estimated", "entropy_of_adsorption_J_per_mol_K_at_400_C_and_1_bar": -216, "desorption": {"log10_prefactor_per_second_at_400_C": 19.2, "arrhenius_activation_energy_eV_at_400_C": {"r²SCAN+rVV10": 5.88, "rev-vdW-DF2": 5.26, "optB88-vdW": 5.28}, "log10_rate_constant_per_second": {"r²SCAN+rVV10": [-37.5, -24.8, -16.8], "rev-vdW-DF2": [-31.5, -20.2, -13.0], "optB88-vdW": [-31.7, -20.3, -13.1], "spread": [6.0, 4.6, 3.8]}}, "log10_share_of_sites_taken_if_it_did_not_react": {"r²SCAN+rVV10": [0.0, 0.0, 0.0], "rev-vdW-DF2": [0.0, 0.0, 0.0], "optB88-vdW": [0.0, 0.0, 0.0], "spread": [0.0, 0.0, 0.0]}}, "reactions": [{"equation": "MoO₂Cl₂ → MoO₂Cl* + Cl*", "note": "By r²SCAN+rVV10 at 250 °C its product mostly falls back, so its rate rests on the assumed further step, and would be higher if that is quicker, as when its parts move apart on the metal or one of them desorbs.", "vibrations": "from the clean face and estimated", "over_its_transition_state_from_the_bound_molecule": {"log10_prefactor_per_second_at_400_C": 13.2, "arrhenius_activation_energy_eV_at_400_C": {"r²SCAN+rVV10": 0.85, "rev-vdW-DF2": 0.77, "optB88-vdW": 0.76}, "log10_rate_constant_per_second": {"r²SCAN+rVV10": [5.1, 6.9, 8.1], "rev-vdW-DF2": [5.8, 7.4, 8.5], "optB88-vdW": [6.0, 7.6, 8.6], "spread": [0.9, 0.7, 0.5]}}, "log10_reverse_rate_constant_per_second": {"r²SCAN+rVV10": [12.0, 12.1, 12.1], "rev-vdW-DF2": [11.9, 12.0, 12.1], "optB88-vdW": [11.9, 12.0, 12.1], "spread": [0.1, 0.1, 0.0]}, "log10_rate_of_first_reaching_its_product_per_site_per_second": {"r²SCAN+rVV10": [4.2, 4.2, 4.1], "rev-vdW-DF2": [4.2, 4.2, 4.1], "optB88-vdW": [4.2, 4.2, 4.1], "spread": [0.0, 0.0, 0.0]}, "log10_rate_per_site_per_second": {"r²SCAN+rVV10": [-6.9, -5.2, -4.1], "rev-vdW-DF2": [-6.1, -4.6, -3.6], "optB88-vdW": [-6.0, -4.5, -3.5], "spread": [0.9, 0.7, 0.6]}}]}, "notes_on_the_results": {"doubts": ["The program warned of the electronic state or energy of the layer alone (unconfirmed state)."]}}, "notes_on_the_results": {"doubts": ["In r²SCAN+rVV10 this slab is slightly lower with weak magnetic moments, which may be an artefact of the functional."]}, "run_times": ["annealing of the layer with the learned potential PET-MAD and D3(BJ), 2 runs (117 to 138 atoms): 497 to 758 s each on 16 vCPUs (AMD EPYC, Intel Xeon).", "search for the precursor's poses on the layer with the learned potential PET-MAD and D3(BJ), 2 runs (122 to 143 atoms): 666 to 831 s each on 16 vCPUs (AMD EPYC, Intel Xeon).", "search for the precursor's reaction in the layer with the learned potential PET-MAD and D3(BJ), 2 runs (122 to 143 atoms): 1,786 to 1,823 s each on 16 vCPUs (Intel Xeon).", "r²SCAN+rVV10 relaxation of a molecule in the DFT code, with the learned potential PET-MAD choosing the steps (5 atoms): 22 s on 8 vCPUs (AMD EPYC).", "r²SCAN+rVV10 single point of a molecule in the DFT code, with a search for lower electronic states (5 atoms): 33 s on 8 vCPUs (AMD EPYC).", "r²SCAN+rVV10 relaxation, with the learned potential PET-MAD choosing the steps, 9 runs (117 to 143 atoms): 1,606 to 10,732 s each on 16 vCPUs (AMD EPYC, Intel Xeon).", "anneals by molecular dynamics, and relaxations with a learned potential, and not DFT, 4 runs (122 to 143 atoms): 52 to 117 s each on one shared H100.", "r²SCAN+rVV10 single point, with a search for lower electronic states, 9 runs (117 to 143 atoms): 726 to 9,305 s each on 16 vCPUs (AMD EPYC, Intel Xeon).", "r²SCAN+rVV10 search for a saddle in the DFT code, with the learned potential PET-MAD choosing the steps, 2 runs (122 to 143 atoms): 4,830 to 13,154 s each on 16 vCPUs (AMD EPYC, Intel Xeon).", "rev-vdW-DF2 single point, with a search for lower electronic states, 9 runs (117 to 143 atoms): 329 to 1,482 s each on 16 vCPUs (AMD EPYC, Intel Xeon).", "optB88-vdW single point, with a search for lower electronic states, 9 runs (117 to 143 atoms): 358 to 1,392 s each on 16 vCPUs (AMD EPYC, Intel Xeon).", "rev-vdW-DF2 single point of a molecule in the DFT code, with a search for lower electronic states (5 atoms): 16 s on 8 vCPUs (AMD EPYC).", "optB88-vdW single point of a molecule in the DFT code, with a search for lower electronic states (5 atoms): 15 s on 8 vCPUs (AMD EPYC)."]}